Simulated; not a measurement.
{"formula": "Ba2LaPtO6", "space_group": "Fm-3m", "property": "relaxed structure and formation energy", "method": {"name": "r²SCAN", "program": "our DFT code", "known_error": "On oxides and halides in our tests, it missed measured formation enthalpies by 0.07 eV per atom and volumes by 1% on average. Its competing phases and elements may have used any of our builds. Put on one zero, their energies agreed within 0.13 meV per atom in nine of ten, but about one magnetic run in fifty ended in another state."}, "notes": ["A learned potential took the relaxation's first steps, and DFT finished it. No distortion of lower symmetry was looked for, except any that an order of spins or orbitals brings, so the crystal may be unstable against one.", "The values with spin–orbit coupling rest on a further run, with no atom moved and the spins started along c. All the others leave it out. In our tests on six compounds, our DFT code and VASP differed by 0.01 eV per atom on average in the coupling's effect on the formation energy.", "The hull is built from a list of measured and predicted phases of these elements, in the same method. Most of those were relaxed by a learned potential and then loosely by DFT, which in a few left the potential's cell as it was.", "In our tests the cohesive energies of 22 transition metals missed by 0.4 eV per atom on average, and a compound carries its elements' errors in proportion.", "The states at the Fermi level are averaged over about 0.1 eV.", "The formation energy is relative to bcc Ba, double hcp La, fcc Pt and O₂ molecules.", "Our list of phases has no other structure of this formula, so none was compared.", "Without a U, r²SCAN can turn an insulating oxide or halide with moments into a metal.", "The magnetic orders were compared without spin–orbit coupling, which is strong on Pt, and can change which is lowest.", "r²SCAN can give a metal moments that are too large, or that the real one lacks, and can choose the wrong order."], "caution": "Some of these results are doubtful; see the notes after them.", "values": {"formation_energy_eV_per_atom": -2.417, "energy_above_hull_meV_per_atom": 0, "cohesive_energy_eV_per_atom": 5.49, "band_gap_eV": 0.0, "states_at_fermi_level_per_eV_per_atom": 0.49, "unenhanced_sommerfeld_coefficient_mJ_per_K2_per_mol_of_atoms": 1.16, "density_g_per_cm3": 7.39, "volume_Å3_per_atom": 15.83, "magnetic_order": "ferromagnetic", "kind_of_order_is_decided_in_this_method": true, "net_moment_μB_per_formula_unit": 1.0, "formation_energy_with_spin_orbit_eV_per_atom": -2.439, "band_gap_with_spin_orbit_eV": 0.0, "states_at_fermi_level_with_spin_orbit_per_eV_per_atom": 0.44, "dimensions_of_bonding": 3, "is_polar": false, "nearest_neighbours_Å": {"Pt–O": 1.97, "La–O": 2.32, "Ba–O": 3.04}, "neighbours": {"Ba": "12 O at 3.04 Å [BaO₁₂ cuboctahedron]", "La": "6 O at 2.32 Å [LaO₆ octahedron]", "Pt": "6 O at 1.97 Å [PtO₆ octahedron]", "O": "1 Pt at 1.97 Å, 1 La at 2.32 Å and 4 Ba at 3.04 Å"}, "shortest_distances_of_other_pairs_Å": {"Ba–La": 3.72, "Ba–Pt": 3.72}, "lowest_mixture_of_other_formulas": [{"formula": "Ba3LaPt2O9", "space_group": "C2/c", "share_of_atoms": 0.682, "formation_energy_eV_per_atom": -2.19, "structure_is_by_analogy": true}, {"formula": "La2O3", "space_group": "P-3m1", "share_of_atoms": 0.136, "formation_energy_eV_per_atom": -3.683, "structure_is_from": "the Materials Project"}, {"formula": "Ba4PtO6", "space_group": "R-3c", "share_of_atoms": 0.1, "formation_energy_eV_per_atom": -2.367, "structure_is_from": "the Materials Project"}, {"formula": "BaO2", "space_group": "I4/mmm", "share_of_atoms": 0.082, "formation_energy_eV_per_atom": -2.087, "structure_is_from": "the Materials Project"}], "energy_above_that_mixture_meV_per_atom": -14}, "structure": {"cell": {"a": 8.588}, "sites": [["Ba", "8c", 0.25, 0.25, 0.25], ["La", "4a", 0, 0, 0], ["Pt", "4b", 0.5, 0.5, 0.5], ["O", "24e", 0.2703, 0, 0]], "relaxed_in": "r²SCAN", "before_relaxation": {"source": "a calculated one from the Open Quantum Materials Database", "space_group": "Fm-3m", "cell": {"a": 8.594}, "sites": [["Ba", "8c", 0.25, 0.25, 0.25], ["La", "4a", 0, 0, 0], ["Pt", "4b", 0.5, 0.5, 0.5], ["O", "24e", 0.2684, 0, 0]]}}, "notes_on_the_results": {"notes": ["Through its 12 O, Ba shares faces with 6 Ba, 4 La and 4 Pt, and corners with 12 Ba. Through its 6 O, La shares faces with 8 Ba, and corners with 6 Pt. Through its 6 O, Pt shares faces with 8 Ba, and corners with 6 La.", "The relaxed crystal is itself among the listed phases, one built by analogy with a form of Ba₂PrPtO₆.", "The Pt ions lie on a symmetry axis and, by a rough count from the net moment, may have their d level partly filled. Uniform strains that split it led to no clearly lower state, but no run started from a Jahn–Teller distortion that alternates from ion to ion. So r²SCAN could have missed a gap that needs such a distortion, or an order of the orbitals or charges.", "Spin–orbit coupling takes its largest spin moment from 0.36 to 0.18 μB."]}, "run_times": {"relaxation_and_ground_state": ["The learned potential PET-MAD, first guess at the structure, which DFT may not use (10 atoms): 12 s on 4 vCPUs (Intel Xeon).", "Our DFT code, r²SCAN single point, 11 runs: from 9 s (10 atoms, 6×6×6 k-mesh, light settings) to 24 s (20 atoms, 108 k-points, spin-polarised, light settings) on 4 vCPUs (AMD EPYC), summing to 2.3 min.", "Our DFT code, r²SCAN single point, 4 runs (spin-polarised): from 8 s (20 atoms, 108 k-points, light settings) to 28 s (40 atoms, 128 k-points) on 16 vCPUs (AMD EPYC), summing to 72 s.", "Our DFT code, r²SCAN relaxation (10 atoms, 6×6×6 k-mesh, spin-polarised, 4 steps): 7 s on 16 vCPUs (AMD EPYC).", "Our DFT code, r²SCAN single point with band energies (10 atoms, 8×8×8 k-mesh, bands at 68 k-points, spin-polarised): 12 s on 16 vCPUs (AMD EPYC).", "Our DFT code, r²SCAN single point with band energies (10 atoms, 8×8×8 k-mesh, bands at 12 k-points, spin-polarised): 15 s on 4 vCPUs (AMD EPYC).", "Our DFT code, r²SCAN single point with density of states (10 atoms, 5×5×5 k-mesh, 10×10×10 k-mesh for the density of states, spin-polarised): 23 s on 4 vCPUs (AMD EPYC).", "Our DFT code, r²SCAN+SOC single point with density of states (10 atoms, 5×5×5 k-mesh, 10×10×10 k-mesh for the density of states): 61 s on 16 vCPUs (AMD EPYC).", "Together these used 53 vCPU-minutes."]}}